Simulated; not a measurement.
{"step": "CHC* → CH* + C*", "face": "Mo₅Si₃(110)", "about": "Part of a network of reactions for the thermal atomic layer deposition of Mo5Si3 on itself. The slab was cut from the crystal at rev-vdW-DF2's lattice (a = 9.661, c = 4.905 Å), and is 6.8 Å thick, with its lowest 39% of atoms held and Si outermost. In rev-vdW-DF2 it had the lowest surface energy of 18 endings of 3 low-index faces that aren't polar, each in its smallest cell, at chemical potentials midway between those of the film's equilibria with its two neighbouring solids. In rev-vdW-DF2's tests of this slab with Cl, CO and an adatom, a finer k-mesh than the energies' moved an energy of adsorption by up to 0.01 eV (0.7%), a wider cell (where the site was the same) by 0.010 eV (0.5%), and more held layers by 0.11 eV (5.8%), where the percentages are of those energies' mean size.", "method": "Plane-wave PAW DFT in our DFT code. rev-vdW-DF2 made the structures and vibrations, from starts that learned potentials proposed, and r²SCAN+rVV10, optB88-vdW and RPBE are single points on those structures. optB88-vdW is close kin to rev-vdW-DF2, so their agreement shows little, and RPBE has no dispersion, so it binds large fragments too weakly. A star marks what is adsorbed. Each fragment is alone in its cell on a clean face, where a film that grows is crowded and rough. Energies are electronic, with no zero-point energy unless they say so. The slab is Mo30Si24, with its lowest 21 atoms held, in a cell of 1.01 nm² by 22.5 Å, with a dipole correction. Its k-mesh is 2×2 shifted for structures and 3×3 for energies, which are extrapolated from a Gaussian smearing of 0.2 eV. Each energy had a search for lower electronic states. rev-vdW-DF2's also tested for a magnet, and the other methods have spin only where it found one. Wavenumbers are with the slab held still, so by the reduced mass the stretch of a bond to one of its atoms is too low, by up to about half where that atom is much the lighter. Reactants and products are each at their lowest found, and apart, from runs that aren't among those timed here. Atoms count as bonded within 1.22 times the sum of their covalent radii plus 0.1 Å, and hollows of different stacking aren't told apart.", "search": "The learned potential PET-MAD began 18 scans and 40 guesses with the bonds half made, and refined the lowest, which it also tried at 24 other places. Another learned potential climbed from 32 copies of the lowest tops. A second search began from a low pose of CHC* that DFT had relaxed, and DFT also tried pulling that apart. DFT tried 2 of the lowest paths, and a lower one may exist. Moves between sites and conformers are taken to be faster than the step. One calculator jumped between all these structures, which is the likely cause of any warning on its trajectory's energy.", "known_errors": ["Against 15 barriers of small molecules on Ru, Rh, Ir and NiAl, derived from measurements (three are those of functionals that match molecular beams, one of them RPBE), the mean absolute error was 0.41 eV (46% of the mean size) in rev-vdW-DF2, 0.50 (55%) in r²SCAN+rVV10, 0.35 (39%) in optB88-vdW and 0.16 (18%) in RPBE. On average rev-vdW-DF2 put the 7 from the gas 0.56 eV (77%) too low, the 5 splittings on the surface 0.29 eV (31%) too low and the 3 recombinations 0.28 eV (22%) too high. In rev-vdW-DF2, 29 differences between them of over 0.2 eV (0.87 on average) were 58% off, and 86% had the right sign. So rev-vdW-DF2 missed our pass mark (0.2 eV and 25%, with differences under 50% off and 85% right in sign). RPBE met it. Trends between faces are barely tested. No measured case had a halogen, a precursor or a large ligand, or was on Mo or a silicide.", "A random 162 steps were searched again on PET-MAD alone, about three times as hard and from another seed. In rev-vdW-DF2 its top was over 0.1 eV lower (about 14% of a typical barrier) in 24, and that much higher in 11. Only 10 of the lower ones were converged saddles that lead to the products, and those were at most 0.5 eV lower.", "As a test of the program alone, VASP made r²SCAN+rVV10 single points on the same structures for 1099 steps of smaller fragments without spin. Its barriers differed from our DFT code's by a mean 0.004 eV (0.6% of their mean size), and by at most 0.03."], "outcome": "The top is a saddle that was converged on DFT's forces, with a negative curvature along its mode. DFT relaxations from its two sides gave the structures before and after it. Those could stop at 0.05 eV/Å, so either may be a shelf and no true minimum.", "top_above_the_reactants_eV": {"rev-vdW-DF2": 1.7, "r²SCAN+rVV10": 1.78, "optB88-vdW": 1.73, "RPBE": 1.64, "range": "0.14 eV, 8% of their mean size (0.08 eV without RPBE)"}, "reaction_energy_eV": {"rev-vdW-DF2": 0.31, "r²SCAN+rVV10": 0.24, "optB88-vdW": 0.29, "RPBE": 0.32, "range": "0.08 eV, 28% of their mean size (0.07 eV without RPBE)", "signs": "agree"}, "rates": {"about": "By transition-state theory, at kT/h over the highest in free energy of the top and the two sides, with no tunnelling, diffusion or count of equivalent paths. Where two fragments meet, a constant is per site, and is to be multiplied by both coverages. The adsorbate's atoms vibrate harmonically on a rigid slab, with imaginary modes and those under 50 cm⁻¹ raised to that, which understates the entropy of what is loosely bound.", "°C": [200, 300, 400], "forward": {"rev-vdW-DF2_zero_point_change_to_the_top_eV": -0.05, "rev-vdW-DF2_prefactor_over_the_top_at_300_°C_per_s": "2.7e+12", "log10_rate_constant_per_s": {"rev-vdW-DF2": [-5.2, -2.1, 0.1], "r²SCAN+rVV10": [-6.0, -2.8, -0.5], "optB88-vdW": [-5.5, -2.3, -0.1], "RPBE": [-4.5, -1.5, 0.6], "range": [1.5, 1.3, 1.1], "range_without_RPBE": [0.8, 0.7, 0.6]}}, "backward": {"rev-vdW-DF2_zero_point_change_to_the_top_eV": -0.02, "rev-vdW-DF2_prefactor_over_the_top_at_300_°C_per_s": "9.0e+12", "log10_rate_constant_per_s": {"rev-vdW-DF2": [-1.8, 0.8, 2.7], "r²SCAN+rVV10": [-3.4, -0.5, 1.5], "optB88-vdW": [-2.2, 0.5, 2.4], "RPBE": [-0.9, 1.5, 3.2], "range": [2.5, 2.0, 1.7], "range_without_RPBE": [1.6, 1.3, 1.2]}}}, "in_rev-vdW-DF2": {"apart": {"CHC*": "C to 2 Mo and 1 Si; C to 2 Mo", "CH*": "C to 2 Mo and 1 Si", "C*": "C to 2 Mo and 1 Si"}, "along_the_path": {"before": {"eV_against_the_top_on_the_structures_mesh": -1.33, "parting_C1–C2_Å": 1.42, "bonded": "C to 2 Mo and 1 Si; C to 1 Mo and 1 Si"}, "top": {"eV_against_the_top_on_the_structures_mesh": 0.0, "parting_C1–C2_Å": 2.0, "bonded": "C to 2 Mo and 1 Si; C to 1 Mo and 2 Si"}, "after": {"eV_against_the_top_on_the_structures_mesh": -1.22, "parting_C1–C2_Å": 3.03, "bonded": "C to 2 Mo and 1 Si; C to 1 Mo and 2 Si"}}, "at_the_top": {"bonds_to_the_slab_Å": {"C1–Si(s)": [1.93], "C1–Mo(s)": [2.06, 2.09], "C2–Si(s)": [1.89, 2.22], "C2–Mo(s)": [2.13]}, "own_bonds_Å": {"C2–H3": 1.09}, "bader_charge_e": -2.24, "bader_charges_e": {"C1": -1.22, "C2": -1.13, "H3": 0.11}, "work_function_eV": {"clean": 4.92, "with_it": 4.8}, "d_band_centre_of_the_bonded_atoms_when_clean_eV": -0.32, "largest_move_of_a_slab_atom_Å": 0.2, "wavenumbers_cm-1": "540i 335 408 478 522 630 691 862 3101", "structure_Å": "C1 0.00 0.00 0.31; C2 -0.84 -1.72 0.90; H3 -0.53 -1.68 1.95; Si(s) -1.09 1.19 -0.74; Mo(s) 1.64 0.50 -0.83; Mo(s) -0.13 -1.54 -1.11; Si(s) -0.64 -3.77 0.09; Si(s) -2.49 -2.09 0.06"}}, "run_times": ["a search for a fragment's poses with the learned potential PET-MAD (57 atoms): 81 s on 16 vCPUs (AMD EPYC).", "a search for a step's saddles with the learned potential PET-MAD, 2 runs (57 atoms): 420 to 547 s each on 16 vCPUs (AMD EPYC, Intel Xeon).", "rev-vdW-DF2 search for a saddle and its ends in our DFT code, with the learned potential PET-MAD choosing the steps, 3 runs (57 atoms): 298 to 1,921 s each on 16 vCPUs (AMD EPYC).", "rev-vdW-DF2 relaxation of a slab in our DFT code (54 atoms): 20 s on 16 vCPUs (AMD EPYC).", "rev-vdW-DF2 single point on a slab in our DFT code, with a search for lower electronic states, 3 runs (54 to 57 atoms): 14 to 148 s each on 16 vCPUs (AMD EPYC, Intel Xeon).", "r²SCAN+rVV10 single point on a slab in our DFT code, with a search for lower electronic states, 2 runs (54 to 57 atoms): 105 to 147 s each on 16 vCPUs (Intel Xeon).", "optB88-vdW single point on a slab in our DFT code, with a search for lower electronic states, 2 runs (54 to 57 atoms): 19 to 82 s each on 16 vCPUs (AMD EPYC, Intel Xeon).", "RPBE single point on a slab in our DFT code, with a search for lower electronic states, 2 runs (54 to 57 atoms): 16 to 23 s each on 16 vCPUs (AMD EPYC, Intel Xeon).", "searches for saddles and their ends with a learned potential, and not DFT (57 atoms): 23 s on one shared H100.", "rev-vdW-DF2 force constants of an adsorbate by finite differences in our DFT code (57 atoms): 199 s on 16 vCPUs (AMD EPYC)."]}